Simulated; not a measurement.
{"formula": "NbCoNiGa", "space_group": "F-43m", "property": "Bader charges", "method": {"name": "r²SCAN, with Bader's analysis of the density", "program": "our DFT code", "known_error": "In our tests on over 100 crystals, our DFT code's and VASP's mean charges of an element differed by 0.01 e in the median, and by about 0.3 e at most, in perchlorates, where our DFT code's match a calculation with all the electrons."}, "notes": ["A Bader charge is not an oxidation state: in a salt it's usually smaller, and in an alloy it also counts how the atoms share the space.", "Our own script averages the atoms' charges, and gives any maximum of the density on a bond between two like atoms of a non-metal or metalloid to those atoms.", "Electrons between the atoms, as in an electride, count as an atom's unless the density has a maximum there.", "The remaining notes are on the crystal's structure and ground state.", "r²SCAN puts the magnetic metals Cr, Fe and Co too low in energy beside many of their compounds, so one that has been made can seem unstable, most of all where that element is among its competing phases.", "r²SCAN can give a metal moments that are too large, or that the real one lacks, and can choose the wrong order."], "caution": "The crystal's structure or ground state is in some doubt; see the notes after the results.", "structure": {"cell": {"a": 5.949}, "sites": [["Nb", "4a", 0, 0, 0], ["Co", "4c", 0.25, 0.25, 0.25], ["Ni", "4d", 0.75, 0.75, 0.75], ["Ga", "4b", 0.5, 0.5, 0.5]], "relaxed_in": "r²SCAN", "starting_structure": "a calculated one from the Open Quantum Materials Database"}, "values": {"mean_charges_e": {"Nb": 1.11, "Co": -0.48, "Ni": -0.62, "Ga": -0.01}, "mean_basin_volumes_Å3": {"Nb": 13.3, "Co": 13.0, "Ni": 13.0, "Ga": 13.3}}, "ground_state": {"method": "r²SCAN", "program": "our DFT code", "energy_above_hull_meV_per_atom": 63, "magnetic_order": "antiferromagnetic"}, "notes_on_the_results": {"notes": ["The remaining notes are on the crystal's structure and ground state.", "In its magnetic order, a distortion strains the crystal by up to 0.5% and shifts atoms by up to 0.03 Å, which is averaged out in the structure that is given."]}, "run_times": {"this_property": ["Our DFT code, r²SCAN single point with Bader charges (8 atoms, 864 k-points, spin-polarised): 2.0 min on 4 vCPUs (Intel Xeon)."]}}